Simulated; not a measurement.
{"formula": "Ag2BeGeO4", "space_group": "I-4", "property": "orbital make-up of the electronic states", "method": {"name": "r²SCAN, with Löwdin's projections of the states", "program": "our DFT code", "known_error": "In our tests on 61 crystals, our DFT code and VASP agreed within 0.05 eV on a centre and 1 point on a share nine times in ten, but another choice of orbitals often changes a share by 10 to 60% of itself, and typically moves a centre by 0.1 eV, or by 0.3 for an early metal's d and 0.7 for a metal's p."}, "notes": ["Our DFT code projects the states on free atoms' orbitals, made orthogonal by Löwdin's method, and our own script averages over energy, so counts and shares are approximate.", "A shell's centre is the mean energy of the middle 80% of its filled states, over all its element's atoms, and its marks are the means around their 10% and 90% points. Its count includes its share of the bonds, so a formally empty shell has one too.", "What a shell has below the lowest energy that is counted, as in the 2s bands of N, O and F, is left out, so its count can be short.", "Energies are from the valence-band top, and states are counted down to −12 eV, or −17 for Ge 4s. A shell may have gaps between its marks, so its centre is a mean and needn't be a level. Weight in a distant band can pull a mark far out, and the centre too.", "The shares of the highest filled and the lowest empty state are means over any states that are degenerate with them. Those within 0.3 eV can differ, since a flatter band nearby can outweigh that state.", "The remaining notes are on the crystal's structure and ground state.", "r²SCAN puts Cu's and Ag's filled d levels too high, so such a compound's gap is typically 0.8 to 1.5 eV too narrow, and can close."], "caution": "Some of these results are doubtful; see the notes after them.", "values": {"filled_shells": {"Ag 4d": {"electrons_per_atom": 9.9, "centre_eV": -1.8, "lower_mark_eV": -3.5, "upper_mark_eV": -0.5}, "Ge 4s": {"electrons_per_atom": 0.6, "centre_eV": -8.1, "lower_mark_eV": -8.3, "upper_mark_eV": -6.4}, "Ge 4p": {"electrons_per_atom": 1.1, "centre_eV": -5.11, "lower_mark_eV": -6.1, "upper_mark_eV": -2.5}, "O 2p": {"electrons_per_atom": 5.0, "centre_eV": -3.44, "lower_mark_eV": -6.3, "upper_mark_eV": -0.7}}, "shares_within_0.3_eV_of_the_valence_band_top_percent": {"Ag 4d": 55, "O 2p": 42, "Ge 4p": 1, "the rest": 2}, "shares_within_0.3_eV_of_the_conduction_band_bottom_percent": {"O 2p": 12, "Ge 4s": 4, "Ag 4d": 2, "the rest": 81}, "shares_of_the_highest_filled_state_percent": {"Ag 4d": 54, "O 2p": 44, "the rest": 2}, "shares_of_the_lowest_empty_state_percent": {"O 2p": 8, "Ge 4s": 4, "Ag 4d": 3, "the rest": 85}}, "structure": {"cell": {"a": 4.955, "c": 7.67}, "sites": [["Ag", "2a", 0, 0, 0], ["Ag", "2c", 0, 0.5, 0.25], ["Be", "2b", 0, 0, 0.5], ["Ge", "2d", 0, 0.5, 0.75], ["O", "8g", 0.134, 0.2408, 0.6194]], "relaxed_in": "r²SCAN", "starting_structure": "a calculated one from the Alexandria database"}, "ground_state": {"method": "r²SCAN", "program": "our DFT code", "energy_above_hull_meV_per_atom": 19, "magnetic_order": "none"}, "notes_on_the_results": {"notes": ["The rest of the states lies in shells that aren't named, such as most elements' outer s, or in no orbital, as between the atoms. At the conduction-band bottom it is so large that the named shells are a poor description. Most metals' empty p shells aren't projected on, so their neighbours' counts and shares take in part of that weight."]}, "run_times": {"this_property": ["Our DFT code, r²SCAN single point with density of states (8 atoms, 7×7×7 k-mesh, 15×15×15 k-mesh for the density of states): 22 s on 16 vCPUs (Intel Xeon)."]}}